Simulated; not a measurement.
{"formula": "TiPd12Au3", "space_group": "P4/mmm", "property": "orbital make-up of the electronic states", "method": {"name": "r²SCAN, with Löwdin's projections of the states", "program": "our DFT code", "known_error": "In our tests on 61 crystals, our DFT code and VASP agreed within 0.05 eV on a centre and 1 point on a share nine times in ten, but another choice of orbitals often changes a share by 10 to 60% of itself, and typically moves a centre by 0.1 eV, or by 0.3 for an early metal's d and 0.7 for a metal's p."}, "notes": ["Our DFT code projects the states on free atoms' orbitals, made orthogonal by Löwdin's method, and our own script averages over energy, so counts and shares are approximate.", "A shell's centre is the mean energy of the middle 80% of its filled states, over all its element's atoms, and its marks are the means around their 10% and 90% points. Its count includes its share of the bonds, so a formally empty shell has one too.", "Energies are from the Fermi level, and states are counted down to −12 eV, or −17 for Ti 3d. A shell may have gaps between its marks, so its centre is a mean and needn't be a level. Weight in a distant band can pull a mark far out, and the centre too.", "Densities of states are of both spins, and are converged to about 5%, except beside narrow peaks and in dips. Those at the Fermi level are averaged over about 0.1 eV, so beside a steep edge they take in its tail.", "The rest of the states lies in shells that aren't named, such as most elements' outer s, or in no orbital, as between the atoms. Most metals' empty p shells aren't projected on, so their neighbours' counts and shares take in part of that weight.", "These states are calculated without spin–orbit coupling, which would split Au 5d."], "caution": "The crystal's structure or ground state is in some doubt; see the notes after the results.", "values": {"filled_shells": {"Ti 3d": {"electrons_per_atom": 2.6, "centre_eV": -2.59, "lower_mark_eV": -4.8, "upper_mark_eV": -0.6}, "Pd 4d": {"electrons_per_atom": 9.3, "centre_eV": -2.49, "lower_mark_eV": -4.8, "upper_mark_eV": -0.6}, "Au 5d": {"electrons_per_atom": 9.7, "centre_eV": -4.01, "lower_mark_eV": -5.3, "upper_mark_eV": -1.2}}, "states_at_the_fermi_level_per_eV_per_atom": 0.99, "mean_states_per_eV_per_atom_in_ranges_from_the_fermi_level": {"−1.5 to 0 eV": 1.63, "−0.3 to 0 eV": 1.3, "0 to 0.3 eV": 0.63, "0 to 1.5 eV": 0.48}, "shares_at_the_fermi_level_percent": {"Pd 4d": 81, "Au 5d": 4, "Ti 3d": 4, "the rest": 11}, "states_at_the_fermi_level_per_eV_per_atom_of_its_element": {"Ti 3d": 0.64, "Pd 4d": 1.07, "Au 5d": 0.22}}, "structure": {"cell": {"a": 3.943, "c": 15.802}, "sites": [["Ti", "1a", 0, 0, 0], ["Pd", "1c", 0.5, 0.5, 0], ["Pd", "1d", 0.5, 0.5, 0.5], ["Pd", "2h", 0.5, 0.5, 0.2462], ["Pd", "4i", 0, 0.5, 0.1179], ["Pd", "4i", 0, 0.5, 0.374], ["Au", "1b", 0, 0, 0.5], ["Au", "2g", 0, 0, 0.2473]], "relaxed_in": "r²SCAN", "starting_structure": "a calculated one from the Alexandria database"}, "ground_state": {"method": "r²SCAN", "program": "our DFT code", "energy_above_hull_meV_per_atom": 15, "magnetic_order": "ferromagnetic", "kind_of_order_is_decided_in_this_method": false}, "notes_on_the_results": {"notes": ["Within 1.5 eV of the Fermi level the density of states, per eV and atom and averaged over about 0.1 eV, is highest (2.09) at −1.40 eV. Within 1.5 eV of the Fermi level it is lowest (0.28) at +0.40 eV.", "The remaining notes are on the crystal's structure and ground state.", "The magnetic order is undecided, since the lowest states are too close to rank with confidence. DFT often gives a metal weak moments that the real one lacks, so this one's may not be real."]}, "run_times": {"this_property": ["Our DFT code, r²SCAN single point with density of states, 3 runs (16 atoms, 1,445-point k-mesh for the density of states, spin-polarised): from 65 s (243 k-points) to 92 s (784 k-points) on 16 vCPUs (AMD EPYC), summing to 3.8 min."]}}